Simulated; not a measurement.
{"formula": "C7H15NO4", "space_group": "P2_1", "property": "band gap under pressure", "method": {"name": "r²SCAN+rVV10, from cells of slightly less and more volume with the shape and atoms relaxed, at 0 K", "program": "dft", "known_error": "In our tests of r²SCAN on nine mostly stiff crystals without moments, the gap's dE/d ln V was on average 1.0 eV from the measured one and its dE/dP 7 meV per GPa, though a soft crystal's error per GPa can be many times that."}, "notes": ["Its molecules, chains or layers are only weakly bound to one another, so the modulus, and any slope per GPa, is rough.", "The remaining notes are on the crystal's structure and ground state.", "In a crystal of molecules, the gap in r²SCAN+rVV10 was typically 35 to 45% narrower than by G₀W₀ in our tests."], "caution": "Some of these results are doubtful; see the notes after them.", "structure": {"cell": {"a": 5.966, "b": 7.05, "c": 9.842, "beta": 105.64}, "sites": [["C", "2a", 0.0173, 0, 0.2238], ["C", "2a", 0.1152, 0.3451, 0.2849], ["C", "2a", 0.1278, 0.9239, 0.7813], ["C", "2a", 0.1745, 0.3069, 0.4437], ["C", "2a", 0.2041, 0.1905, 0.0774], ["C", "2a", 0.374, 0.1584, 0.4694], ["C", "2a", 0.4122, 0.1207, 0.3248], ["H", "2a", 0.0285, 0.1822, 0.5749], ["H", "2a", -0.0107, 0.9898, 0.3281], ["H", "2a", 0.0315, 0.2097, 0.0062], ["H", "2a", 0.1024, 0.8727, 0.2], ["H", "2a", 0.1462, 0.5274, 0.8542], ["H", "2a", 0.2374, 0.4503, 0.2644], ["H", "2a", 0.2334, 0.4394, 0.4998], ["H", "2a", 0.285, 0.064, 0.0482], ["H", "2a", 0.314, 0.3139, 0.0778], ["H", "2a", 0.3187, 0.0309, 0.5145], ["H", "2a", 0.3641, 0.732, 0.056], ["H", "2a", 0.4599, 0.9761, 0.3049], ["H", "2a", 0.4634, 0.7193, 0.6996], ["H", "2a", 0.4509, 0.1516, 0.813], ["H", "2a", 0.4665, 0.7101, 0.457], ["O", "2a", 0.0257, 0.7403, 0.5197], ["O", "2a", 0.1631, 0.084, 0.7331], ["O", "2a", 0.2686, 0.8349, 0.8761], ["O", "2a", 0.3859, 0.6929, 0.1533], ["N", "2a", 0.1794, 0.1628, 0.2225]], "relaxed_in": "r²SCAN+rVV10", "starting_structure": "a measured one from the Crystallography Open Database"}, "values": {"gap_slope_with_pressure_meV_per_GPa": -20.2, "gap_slope_with_log_volume_eV": 0.4, "least_direct_gap_slope_with_log_volume_eV": 0.53, "hydrostatic_bulk_modulus_GPa": 19.9}, "ground_state": {"method": "r²SCAN+rVV10", "program": "dft", "energy_above_hull_meV_per_atom": 137, "band_gap_eV": 5.84, "magnetic_order": "none"}, "notes_on_the_results": {"notes": ["With 2% less and more volume (steps of 0.02 in ln V), and the shape and atoms relaxed, the pressure changes by +0.43 and −0.37 GPa, which is a bulk modulus of 19.9 GPa. Each 1% of volume changes a by 0.51%, b by 0.20% and c by 0.33%, and the angles too.", "The r²SCAN+rVV10 gap changes by −10 meV when squeezed and by +6 meV when stretched, so dE/d ln V is 0.40 eV and dE/dP is −20.2 meV per GPa.", "The least direct gap changes by −13 meV when squeezed and by +9 meV when stretched, so its dE/d ln V is 0.53 eV and its dE/dP is −26.8 meV per GPa.", "A slope of under 1 eV in the volume is within the method's error, so even its sign is unsure."]}, "run_times": {"this_property": ["r²SCAN+rVV10 relaxation in a fixed cell, 9 runs (54 atoms, 108 k-points): from 45 s (5 steps) to 1.8 min (7 steps) on 16 vCPUs (Intel Xeon), summing to 10 min.", "r²SCAN+rVV10 single point with band energies, 3 runs (54 atoms, 24 k-points, bands at 42 k-points): 19 to 24 s each on 16 vCPUs (Intel Xeon), summing to 63 s.", "Together these used 3.0 vCPU-hours."]}}